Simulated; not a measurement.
{"formula": "Sr3Te2Se", "space_group": "Immm", "property": "lattice thermal conductivity", "of": {"temperature_K": 600}, "method": {"name": "the phonons' Boltzmann equation with three-phonon, four-phonon and isotope scattering, and wave-like tunnelling between branches, on forces from r²SCAN+rVV10", "program": "The DFT code, phono3py 4.13 and FourPhonon 1.3, with our own scripts for the force constants", "known_error": "In our test of r²SCAN near 300 K on 44 crystals that are bonded in three dimensions, it lay typically 13% above single crystals' measured values and 50% above polycrystals', and one in ten was off by a factor of 2."}, "notes": ["Te and Se are ordered here on sites with like surroundings, over which a real sample may mix them at random. The conductivity is the ordered model's. Scattering by disorder is left out, so the disordered alloy's may be several times lower, above all where it mixes unlike masses.", "The conductivity is a mean over directions, for the perfect lattice as it is at 0 K, whether or not that survives to this temperature.", "The force constants were fitted to the forces in 156 randomly displaced supercells, with Born charges found by perturbation theory with r²SCAN.", "The strongest bonds set the cubic forces' share, which says little of a loosely held atom.", "The carriers' medians are weighted by the heat that each mode carries, and that of the free path needn't be the product of the other two. These medians follow whichever modes still carry the heat, so more scattering can raise them.", "Branches are counted from the lowest at each wavevector.", "The phonons' mesh has 2,210 wavevectors, and a listed mode's share of the heat is that of all its equivalent wavevectors together. The modes nearest Γ also stand for the longer waves that the mesh misses, so their shares, and those of the lowest frequencies, depend on the mesh. The four-phonon rates are sampled at random, so the lifetime and share of a mode that is scattered mostly that way can be far off.", "Tunnelling between branches is in the conductivity, and is left out of the shares of the heat and of the medians.", "An element's sites are numbered in the order in which the structure lists them.", "Wavevectors q are in the reciprocal axes of the conventional cell.", "The values leave out spin–orbit coupling.", "The remaining notes are on the crystal's structure and ground state.", "The gap in r²SCAN+rVV10 is typically 20 to 30% too narrow, by our tests.", "With spin–orbit coupling a gap in r²SCAN+rVV10 is usually too narrow, so it needn't be nearer the real one than the gap without."], "values": {"conductivity_W_per_m_K": 2.8, "conductivity_by_axis_W_per_m_K": {"a": 2.7, "b": 3.1, "c": 2.7}, "isotopically_pure_conductivity_W_per_m_K": 2.9, "conductivity_in_100_nm_grains_W_per_m_K": 2.2, "conductivity_by_axis_within_one_100_nm_grain_W_per_m_K": {"a": 2.1, "b": 2.4, "c": 2.0}, "frequency_below_which_heat_is_carried_in_100_nm_grains_cm-1": {"50%": 58, "90%": 102}, "percent_of_heat_by_the_lowest_three_branches_in_100_nm_grains": 61, "lattice_thermal_diffusivity_mm2_per_s": 2.4, "isochoric_heat_capacity_MJ_per_m3_K": 1.18, "heat_carriers": {"median_free_path_nm": 15, "median_speed_km_per_s": 1.9, "median_lifetime_ps": 7.3, "percent_of_heat_capacity_that_carries_half_the_heat": 4.0}, "frequency_below_which_heat_is_carried_cm-1": {"50%": 50, "90%": 94}, "percent_of_heat_by_frequency_cm-1": {"0 to 20": 18, "20 to 40": 19, "40 to 60": 26, "60 to 80": 19, "80 to 100": 10, "100 to 120": 4, "over 120": 4}, "percent_of_heat_by_branch": {"1": 34, "2": 20, "3": 16, "4": 7, "5": 5, "6": 5, "7 to 18": 14}, "modes_that_carry_the_most_heat": [{"branch": 1, "at": "q = (1/17, 1/13, 1/5)", "equivalent_wavevectors": 8, "frequency_cm-1": 15, "speed_km_per_s": 1.9, "lifetime_ps": 140, "percent_of_heat": 2.1}, {"branch": 1, "at": "q = (1/17, 0, 0)", "equivalent_wavevectors": 2, "frequency_cm-1": 8, "speed_km_per_s": 1.9, "lifetime_ps": 410, "percent_of_heat": 1.9}, {"branch": 1, "at": "q = (0, 1/13, 0)", "equivalent_wavevectors": 2, "frequency_cm-1": 8, "speed_km_per_s": 1.9, "lifetime_ps": 440, "percent_of_heat": 1.8}, {"branch": 2, "at": "q = (0, 1/13, 0)", "equivalent_wavevectors": 2, "frequency_cm-1": 8, "speed_km_per_s": 1.9, "lifetime_ps": 440, "percent_of_heat": 1.8}, {"branch": 1, "at": "q = (0, 0, 1/5)", "equivalent_wavevectors": 2, "frequency_cm-1": 9, "speed_km_per_s": 1.9, "lifetime_ps": 310, "percent_of_heat": 1.7}, {"branch": 2, "at": "q = (1/17, 0, 1/5)", "equivalent_wavevectors": 4, "frequency_cm-1": 13, "speed_km_per_s": 2.0, "lifetime_ps": 190, "percent_of_heat": 1.6}, {"branch": 1, "at": "q = (1/17, 0, 1/5)", "equivalent_wavevectors": 4, "frequency_cm-1": 12, "speed_km_per_s": 1.9, "lifetime_ps": 190, "percent_of_heat": 1.5}, {"branch": 1, "at": "q = (1/17, 2/13, 1/5)", "equivalent_wavevectors": 8, "frequency_cm-1": 20, "speed_km_per_s": 1.9, "lifetime_ps": 89, "percent_of_heat": 1.1}], "heat_capacity_weighted_anharmonic_linewidth_percent_of_frequency": 2.9, "that_linewidth_without_four_phonon_scattering_percent": 1.3, "cubic_forces_at_classical_thermal_displacements_percent_of_harmonic": 26, "four_phonon_percent_of_heat_carrying_phonons_scattering": 21, "tunnelling_percent_of_conductivity": 7}, "structure": {"cell": {"a": 4.601, "b": 6.546, "c": 13.867}, "sites": [["Sr", "2a", 0, 0, 0], ["Sr", "4i", 0, 0, 0.3438], ["Te", "4j", 0.5, 0, 0.1691], ["Se", "2d", 0.5, 0, 0.5]], "relaxed_in": "r²SCAN+rVV10", "starting_structure": "a calculated one from the Alexandria database"}, "ground_state": {"method": "r²SCAN+rVV10", "program": "dft", "energy_above_hull_meV_per_atom": 20, "magnetic_order": "none"}, "notes_on_the_results": {"notes": ["The conductivity would be 45% higher without four-phonon scattering, and 1% lower in the relaxation-time approximation. The rise without four-phonon scattering is more than those collisions' share suggests, partly since it rests on modes with little other scattering, which are sampled coarsely.", "Our own correction for the longest sound waves, which phono3py's mesh samples poorly, gives 6% of the conductivity.", "The grains' walls are taken to scatter every phonon. The conductivity in grains includes 0.21 W/(m K) of tunnelling, which was calculated again with the walls' scattering added to the modes' widths. The values by axis within one grain include tunnelling.", "Tunnelling isn't calculated again for the mean values without four-phonon scattering and with one isotope of each element, but is held at 0.20 W/(m K).", "By the fitted force constants, the lowest optical mode at Γ is 67 cm⁻¹, moving the atoms mostly along b, with 60% of its kinetic energy on Te and 40% on Sr (40% on Sr2); and the lowest mode of the waves that double the cell, at the zone-boundary point q = (0, 0, 1), is 43 cm⁻¹, moving the atoms mostly along b, with 62% of its kinetic energy on Te and 38% on Sr (38% on Sr2). A mode can be low because its atoms are heavy, so these shares needn't show which atom is held most loosely.", "A separate calculation of its harmonic spectrum, by frozen waves, found no imaginary mode at its own wavevectors."]}, "run_times": {"this_property": ["Drawing of randomly displaced supercells: 1 s on 4 vCPUs (AMD EPYC).", "r²SCAN+rVV10 single point, 64 runs: from 7 s (30 atoms, 2×2×2 k-mesh) to 26 s (30 atoms, 6 k-points) on 16 vCPUs, summing to 14 min.", "r²SCAN+rVV10 single point, 96 runs: from 10 s (18 atoms, 2×2×2 k-mesh) to 49 s (24 atoms, 2×2×2 k-mesh) on 4 vCPUs (Intel Xeon), summing to 40 min.", "r²SCAN DFPT permittivity and Born charges with their ground state (6 atoms, 64 k-points, further k-points of its own for the field's response): 88 s on 4 vCPUs (Intel Xeon).", "phono3py and FourPhonon, phonon Boltzmann transport with three-phonon scattering and randomly sampled four-phonon processes, after a fit of force constants to given forces (6 atoms, 2,210 three-phonon q-points): 4.9 min on 16 vCPUs (AMD EPYC).", "Together these used 7.9 vCPU-hours."]}}